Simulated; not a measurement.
{"formula": "FeRh8Pt2", "space_group": "C2/m", "property": "magnetic ground state among collinear orders", "method": {"name": "r²SCAN", "program": "dft", "known_error": "On metals of V to Ni other than oxides and halides in our tests, it told rightly whether a magnet has a net moment or is an antiferromagnet in 82 of 96, made strong magnets' net moments 14% too large on average, and gave moments to 13 of 22 that have no magnetic order. Its competing phases and elements may have used any of our builds. Put on one zero, their energies agreed within 0.13 meV per atom in nine of ten, but about one magnetic run in fifty ended in another state."}, "notes": ["The moments are spins alone, and a site's is that within a sphere whose radius is about 0.4 of its atom's shortest bond.", "A label such as Rh1 counts that element's sites, in the structure's order.", "The values with spin–orbit coupling rest on a further run, with no atom moved and the spins started along c. All the others leave it out.", "r²SCAN puts the magnetic metals Cr, Fe and Co too low in energy beside many of their compounds, so one that has been made can seem unstable, most of all where that element is among its competing phases.", "Plain r²SCAN's moments in the antiferromagnetic metals that we tested were about right where the measured ones are large, but 1 to 2 μB too high where those are about 2 μB or less. Plain r²SCAN also gives moments, small or large, to many metals that have no magnetic order."], "caution": "Some of these results are doubtful; see the notes after them.", "values": {"magnetic_order": "antiferromagnetic", "kind_of_order_is_decided_in_this_method": true, "net_moment_μB_per_formula_unit": 0.0, "site_moments_μB": {"Fe": [3.38, -3.38], "Rh1": [0.15, -0.15], "Rh2": [0.11, -0.11], "Rh3": [0.18, -0.18], "Rh4": [0.16, -0.16]}, "with_spin_orbit": {"sizes_of_spin_moments_μB": {"Fe": 3.38, "Rh": 0.15}}, "without_it_on_the_same_k_points": {"sizes_of_spin_moments_μB": {"Fe": 3.39, "Rh": 0.15}}, "list_of_orders": [{"order": "the ground state's order (spins opposed in none of the Fe–Fe pairs at 3.83 Å, all at 6.03 Å and all at 7.14 Å)", "energy_meV_per_magnetic_atom": -41}, {"order": "spins opposed in none of the Fe–Fe pairs at 3.83 Å, all at 6.03 Å and half at 7.14 Å", "energy_meV_per_magnetic_atom": -34}, {"order": "spins opposed in none of the Fe–Fe pairs at 3.83 Å, none at 6.03 Å and half at 7.14 Å", "energy_meV_per_magnetic_atom": -24}, {"order": "spins opposed in all of the Fe–Fe pairs at 3.83 Å, none at 6.03 Å and 3/4 at 7.14 Å", "energy_meV_per_magnetic_atom": -3.3}, {"order": "parallel spins", "energy_meV_per_magnetic_atom": 0}]}, "structure": {"cell": {"a": 13.757, "b": 3.824, "c": 6.033, "beta": 105.25}, "sites": [["Fe", "2a", 0, 0, 0], ["Rh", "4i", 0.0881, 0, 0.4488], ["Rh", "4i", 0.1789, 0, 0.9107], ["Rh", "4i", 0.3666, 0, 0.8235], ["Rh", "4i", 0.4569, 0, 0.2693], ["Pt", "4i", 0.2746, 0, 0.3614]], "relaxed_in": "r²SCAN", "starting_structure": "a calculated one from the Alexandria database"}, "ground_state": {"method": "r²SCAN", "program": "dft", "energy_above_hull_meV_per_atom": 40}, "notes_on_the_results": {"notes": ["By their coarse meshes of k-points, the list's energies can be several meV off.", "Spins are parallel out to 3.82 Å, and opposed in all of the Fe–Fe pairs at 6.03 Å and in all at 7.14 Å.", "This is the lowest state found from seven collinear starts. The list's distances and energies, per Fe, are from rougher runs with fewer k-points, on the structure relaxed from parallel spins. With the two compared states relaxed and with the full k-points, this state lies 39 meV per Fe below parallel spins. The list leaves out further states, from +13.3 up."]}}